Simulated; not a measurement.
{"formula": "RbGaMo2O8", "space_group": "P-3m1", "property": "spin–orbit splittings at the band edges", "method": {"name": "r²SCAN with spin–orbit coupling", "program": "dft", "known_error": "In our tests on 11 semiconductors with no atom heavier than tellurium, r²SCAN's split-off energies were typically 5% under the measured ones (in Carrier and Wei, arXiv:cond-mat/0403409), while its gaps are usually too narrow, and its spin splittings have had only one test against measurement (Sakano et al., arXiv:1205.3005)."}, "notes": ["The bands, and so the gap, were made self-consistent with spin–orbit coupling, with no atom moved.", "The crystal has an inversion, which with time reversal keeps every level twofold, so no band's spins are split.", "The remaining notes are on the crystal's structure and ground state.", "In a wide-gap oxide of Ti, V, Nb, Ta, Mo or W, the gap in r²SCAN is typically 0 to 15% below the measured edge of absorption, by our tests."], "structure": {"cell": {"a": 5.65, "c": 7.484}, "sites": [["Rb", "1a", 0, 0, 0], ["Ga", "1b", 0, 0, 0.5], ["Mo", "2d", "1/3", "2/3", 0.2721], ["O", "2d", "1/3", "2/3", 0.0422], ["O", "6i", 0.1605, 0.8395, 0.345]], "relaxed_in": "r²SCAN", "starting_structure": "a calculated one from the Open Quantum Materials Database"}, "values": {"r²SCAN_gap_without_the_coupling_eV": 4.48, "r²SCAN_gap_with_the_coupling_eV": 4.47, "valence_top_at": "Γ", "conduction_bottom_at": "M", "valence_spin_splitting_meV": 0, "valence_spin_splitting_coefficient_α_eV_Å": 0, "conduction_spin_splitting_meV": 0, "conduction_spin_splitting_coefficient_α_eV_Å": 0}, "ground_state": {"method": "r²SCAN", "program": "dft", "energy_above_hull_meV_per_atom": 0, "magnetic_order": "none"}, "notes_on_the_results": {"notes": ["Without the coupling, neither edge is a threefold level that lies clear of the other bands, so no split-off energy is given."]}, "run_times": {"this_property": ["r²SCAN+SOC single point with band energies (12 atoms, 48 k-points, with a search for the band edges over many further k-points): 9 s on 16 vCPUs (Intel Xeon)."]}}